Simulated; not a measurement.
{"formula": "CuTe2", "space_group": "Pa-3", "property": "electric field gradients and quadrupole couplings", "method": {"name": "r²SCAN", "program": "dft", "known_error": "In our tests on 74 crystals, 83 quadrupole couplings of various elements lay typically 10% from the measured ones, and within 25% four times in five, though small ones can be far off."}, "notes": ["The gradients are for atoms at rest. Vzz is the tensor's principal value of largest size. A coupling is the size of eQVzz/h, for the isotope's tabulated quadrupole moment Q (Stone, IAEA, INDC(NDS)-0833, 2021).", "Spin–orbit coupling is left out, which can move the gradients at and beside Te. In our tests it moved some heavy elements' by next to nothing, and Bi's in Bi₂Se₃ by over half.", "The remaining notes are on the crystal's structure and ground state.", "A real form can lie above another if it is made at high pressure or temperature. DFT can also misrank two forms, as r²SCAN puts rutile above anatase, and hcp Co above bcc."], "caution": "Some of these results are doubtful; see the notes after them.", "values": {"sites": {"Cu": {"Vzz_1e21_V_per_m2": 0.61, "asymmetry": 0.0, "Vzz_axis": "along ⟨111⟩", "isotope": "63Cu", "quadrupole_coupling_size_MHz": 3.22, "highest_NQR_line_MHz": 1.61}, "Te": {"Vzz_1e21_V_per_m2": 42.2, "asymmetry": 0.0}}}, "structure": {"cell": {"a": 6.638}, "sites": [["Cu", "4a", 0, 0, 0], ["Te", "8c", 0.3792, 0.3792, 0.3792]], "relaxed_in": "r²SCAN", "starting_structure": "a calculated one from the Materials Project"}, "ground_state": {"method": "r²SCAN", "program": "dft", "energy_above_hull_meV_per_atom": 56, "magnetic_order": "none"}, "notes_on_the_results": {"notes": ["Among the atoms of Cu, Vzz lies along 4 different directions.", "By Löwdin's projections, Cu's d orbitals hold 9.72 electrons, and dxy + dx²−y² − (dxz + dyz)/2 − dz² is 0.00, with z along the axis of Vzz. These counts move charge from anions to cations, so they compare only between sites with like neighbours, and to about 0.03 electron. A positive imbalance makes Vzz more positive, but uneven p orbitals, which aren't counted, often outweigh it.", "At Te, a coarser mesh of k-points may change the gradient by up to a quarter, or by 0.04 × 10²¹ V/m² where it is small.", "The remaining notes are on the crystal's structure and ground state.", "Another structure of this formula, one built by analogy with a form of AuTe₂, in space group P2/c, lies 20 meV per atom below the crystal."]}, "run_times": {"this_property": ["r²SCAN single point with electric field gradients (12 atoms, 686 k-points): 10 s on 16 vCPUs (AMD EPYC).", "r²SCAN single point with electric field gradients (12 atoms, 432 k-points): 19 s on 4 vCPUs (AMD EPYC).", "r²SCAN single point (12 atoms, 432 k-points): 31 s on 4 vCPUs (AMD EPYC).", "Together these used 6.0 vCPU-minutes."]}}